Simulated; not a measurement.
{"formula": "CaAl2Si2O7(OH)2·H2O", "space_group": "Cmcm", "property": "relaxed structure and ground state", "method": {"name": "r²SCAN+rVV10", "program": "dft", "in_general": "The crystal is relaxed with density functional theory in a plane-wave PAW code, using r²SCAN+rVV10, with spin. That is r²SCAN, a meta-GGA functional, with the nonlocal rVV10 term for dispersion forces. DFT starts from a learned potential's guess (PET-MAD or PET-OMat) where that lies near the starting structure, and from the starting structure too where the guess goes far. A few collinear magnetic orders are tried wherever a moment survives, and the relaxation keeps the starting symmetry unless such an order lowers it. All this is at 0 K, for perfectly ordered crystals, without zero-point energy, spin–orbit coupling or a Hubbard U."}, "structure": {"cell": {"a": 5.802, "b": 8.793, "c": 13.111}, "sites": [["Ca", "4c", 0, 0.1659, 0.25], ["Al", "8d", 0.25, 0.25, 0], ["H", "8f", 0, 0.0336, 0.5649], ["H", "8f", 0, 0.1654, 0.6879], ["Si", "8f", 0, 0.4827, 0.6328], ["O", "4c", 0, 0.449, 0.25], ["O", "4c", 0, 0.8954, 0.25], ["O", "8f", 0, 0.1419, 0.5522], ["O", "8f", 0, 0.3603, 0.0647], ["O", "16h", 0.2301, 0.3817, 0.6157]], "relaxed_in": "r²SCAN+rVV10", "starting_structure": "a measured one from the Crystallography Open Database", "before_relaxation": {"space_group": "Cmcm", "cell": {"a": 5.85, "b": 8.79, "c": 13.122}, "sites": [["Ca", "4c", 0, 0.1667, 0.25], ["Al", "8d", 0.25, 0.25, 0], ["H", "8f", 0, 0.0383, 0.561], ["H", "8f", 0, 0.1623, 0.6886], ["Si", "8f", 0, 0.4807, 0.6328], ["O", "4c", 0, 0.4504, 0.25], ["O", "4c", 0, 0.8899, 0.25], ["O", "8f", 0, 0.1382, 0.5477], ["O", "8f", 0, 0.3629, 0.0648], ["O", "16h", 0.2273, 0.3785, 0.617]]}}, "values": {"volume_Å3_per_atom": 8.8, "density_g_per_cm3": 3.12, "formation_energy_eV_per_atom": -2.614, "cohesive_energy_eV_per_atom": 5.62, "band_gap_eV": 6.06, "least_direct_gap_eV": 6.06, "magnetic_order": "none"}, "measured": ["Measured at 295 K: a = 5.850 Å, b = 8.790 Å and c = 13.122 Å (Kolesov et al., European Journal of Mineralogy, 2007; COD 9010839). The relaxed volume is 0.9% smaller. In the measured cell, the relaxed fractional coordinates put every atom within 0.07 Å of its measured place."], "notes_on_the_results": {"notes": ["Relaxed CaAl₂Si₂O₇(OH)₂·H₂O: space group Cmcm, 38 atoms in the primitive cell, 8.80 Å³ per atom, 3.12 g/cm³", "Neighbours: Ca has 8 O (6 at 2.38 to 2.49 and 2 at 2.97 Å) [4 more O at 3.47 to 3.53 Å]. Al has 6 O (2 at 1.86, 2 at 1.91 and 2 at 1.94 Å) [AlO₆ octahedron, angles 80 to 100°]. H1 has 1 O at 0.97 Å, and faces 2 O at 2.16 Å (O–H···O 131°). H2 has 1 O at 0.97 Å, and faces 1 O at 1.79 Å (O–H···O 140°). Si has 4 O (2 at 1.62, 1 at 1.64 and 1 at 1.65 Å) [SiO₄ tetrahedron, angles 102 to 113°]. O1 has 2 Si at 1.65 Å (137° apart) and 1 Ca at 2.49 Å. O2 has 2 H at 0.97 Å (113° apart) and 1 Ca at 2.38 Å. O3 has 1 H at 0.97 Å and 2 Al at 1.86 Å (Al–O–Al 102°). O4 has 1 Si at 1.64 Å, 2 Al at 1.94 Å and 1 Ca at 2.97 Å. O5 has 1 Si at 1.62 Å, 1 Al at 1.91 Å (Si–O–Al 119°) and 1 Ca at 2.39 Å. The shortest Al–Al distance is 2.90 Å, Al–Si 3.05 Å, Si–Si 3.07 Å, Ca–Si 3.45 Å and Ca–Al 3.66 Å.", "Formation energy: −2.614 eV per atom, from fcc Ca (space group Fm-3m), fcc Al (space group Fm-3m), H₂ molecules, Si (space group Fd-3m) and O₂ molecules.", "Magnetism: no moments survive from a start with parallel spins.", "Band gap (r²SCAN+rVV10): 6.06 eV, direct, at Γ."]}, "run_times": {"this_calculation": ["The learned potential PET-MAD, first guess at the structure, which DFT may not use (38 atoms): 12 s on 4 vCPUs (Intel Xeon).", "r²SCAN+rVV10 single point, 2 runs (38 atoms): 6 s (147 k-points) and 19 s (30 k-points, spin-polarised) on 16 vCPUs.", "r²SCAN+rVV10 relaxation (38 atoms, 30 k-points, 6 steps): 10 s on 16 vCPUs (AMD EPYC).", "r²SCAN+rVV10 single point with band energies, 2 runs (38 atoms, 30 k-points): 13 s (bands at 4 k-points) and 16 s (bands at 58 k-points) on 16 vCPUs.", "Together these used 18 vCPU-minutes."]}}